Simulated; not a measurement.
{"material": "amorphous Ta₀.₉Zr₀.₁O₂.₄₅ on GaN", "family": "amorphous insulators on GaN and silicon carbide", "design": {"channel": "GaN", "host": "Ta", "guest": "Zr", "share": 0.1, "nitrogen": 0}, "what": "one periodic stack of amorphous Ta₀.₉Zr₀.₁O₂.₄₅ and GaN(0001), with two interfaces", "formula": "Ga120Ta26Zr3H18N120O80", "method": "Quenched from the melt with the learned potential PET-MAD, and partly relaxed in r²SCAN with the channel's inner planes held. The barriers use this stack's line-up, HSE06 edges for the channel, and dielectric-dependent PBE0 edges for the vibrating glass. The channel is two mirrored halves, whose backs are capped with hydrogen and face each other across a gap.", "check_against_measurements": {"summary": "Barriers for holes were compared with 18 photoemission values from three groups, mostly of simple oxides on GaN. A change of insulator within one group's values was 0.63 eV off, against 1.03 eV for predicting no change, but among the metal oxides alone it was hardly better than predicting no change. Barriers for electrons failed the same check (1.6 eV off, no better than no change), and oxynitrides, the interface's own dipole and the other properties are unchecked.", "properties": {"barrier for holes": {"bar": "missed, with an error in a change of 0.63 eV, where 0.5 was allowed and predicting no change gives 1.03", "least_change_taken_as_resolved": "0.65 eV"}}, "failed": {"barrier for electrons": "an error in a change of 1.63 eV, against a bar of 0.50 and 1.60 for predicting no change"}}, "known_limit": "Against 12 measured cases on GaN and SiC, ten of this method's conduction edges were within about 0.8 eV, as often high as low. MgO's was about 3 eV too low, and that of an oxide of Al and Ti 1.5 eV too high. So a change in the barrier for electrons between insulators was no better than predicting none.", "caveats": ["By our own rule, a cell is partly crystallised if its cations' strongest Bragg peak is over half a perfect crystal's. Glassy ones have 0.15 to 0.4 of it, and some lie between.", "The hybrid's gaps of these glasses can miss those of real films by about 2 eV either way. Silica's is 9.9 eV against a measured 8.9 (Afanas'ev and Stesmans, 2000), and MgO's barriers on GaN are 2.3 eV for holes and 0.1 for electrons, against a measured 1.2 and 2.8 (Supardan and colleagues, 2019)."], "against_photoemission": "This very pair wasn't compared. In the check's Ta₂O₅ on GaN, the insulator's conduction edge over the channel's valence edge is 0.78 eV above one group's measured value, and the barrier for holes is 0.44 eV above one group's measured value. This design may miss by another amount.", "quench_ps": 13.8, "partly_crystallised": false, "strongest_bragg_peak_of_the_cations": 0.313, "barriers_ev": {"electrons": 1.233, "holes": 1.24}, "r2scan_gap_at_one_k_point_ev": 2.234, "largest_force_left_ev_angstrom": 0.195, "structure_from_learned_potential": {"lattice_angstrom": [[9.567, 5.524, 0.0], [-9.567, 5.524, 0.0], [0.0, 0.0, 45.574]], "sites_fractional": [["Ga", 0.9997, 0.4989, 0.6151], ["Ga", 0.1677, 0.8399, 0.6175], ["Ga", 0.0004, 0.0009, 0.6161], ["Ga", 0.1683, 0.3351, 0.615], ["Ga", 0.339, 0.6691, 0.6157], ["Ga", 0.3433, 0.1673, 0.6128], ["Ga", 0.4974, 0.4968, 0.6145], ["Ga", 0.6688, 0.8379, 0.6164], ["Ga", 0.4972, 0.0025, 0.6168], ["Ga", 0.6654, 0.3347, 0.6165], ["Ga", 0.8365, 0.6677, 0.6159], ["Ga", 0.8351, 0.168, 0.6156], ["N", 0.1685, 0.67, 0.6043], ["N", 0.3309, 0.9939, 0.5999], ["N", 0.1709, 0.1672, 0.603], ["N", 0.3331, 0.5009, 0.6007], ["N", 0.5028, 0.8348, 0.6012], ["N", 0.5057, 0.3393, 0.5992], ["N", 0.6677, 0.668, 0.6036], ["N", 0.8359, 0.0021, 0.6015], ["N", 0.6678, 0.1683, 0.6029], ["N", 0.8352, 0.5014, 0.6013], ["N", 0.0004, 0.8354, 0.6019], ["N", 0.0009, 0.3337, 0.6011], ["Ga", 0.1673, 0.6678, 0.5597], ["Ga", 0.3331, 0.9982, 0.5582], ["Ga", 0.1672, 0.1666, 0.5591], ["Ga", 0.3334, 0.5003, 0.5584], ["Ga", 0.5006, 0.8337, 0.559], ["Ga", 0.5016, 0.3346, 0.5577], ["Ga", 0.667, 0.667, 0.5595], ["Ga", 0.8335, 0.0001, 0.5588], ["Ga", 0.6664, 0.1669, 0.5595], ["Ga", 0.8331, 0.4999, 0.5588], ["Ga", 0.0005, 0.8336, 0.559], ["Ga", 0.9998, 0.3333, 0.5585], ["N", 0.0, 0.5, 0.5446], ["N", 0.1667, 0.8333, 0.5446], ["N", 0.0, 0.0, 0.5446], ["N", 0.1667, 0.3333, 0.5446], ["N", 0.3333, 0.6667, 0.5446], ["N", 0.3333, 0.1667, 0.5446], ["N", 0.5, 0.5, 0.5446], ["N", 0.6667, 0.8333, 0.5446], ["N", 0.5, 0.0, 0.5446], ["N", 0.6667, 0.3333, 0.5446], ["N", 0.8333, 0.6667, 0.5446], ["N", 0.8333, 0.1667, 0.5446], ["Ga", 0.0, 0.5, 0.5017], ["Ga", 0.1667, 0.8333, 0.5017], ["Ga", 0.0, 0.0, 0.5017], ["Ga", 0.1667, 0.3333, 0.5017], ["Ga", 0.3333, 0.6667, 0.5017], ["Ga", 0.3333, 0.1667, 0.5017], ["Ga", 0.5, 0.5, 0.5017], ["Ga", 0.6667, 0.8333, 0.5017], ["Ga", 0.5, 0.0, 0.5017], ["Ga", 0.6667, 0.3333, 0.5017], ["Ga", 0.8333, 0.6667, 0.5017], ["Ga", 0.8333, 0.1667, 0.5017], ["N", 0.1667, 0.6667, 0.4876], ["N", 0.3333, 1.0, 0.4876], ["N", 0.1667, 0.1667, 0.4876], ["N", 0.3333, 0.5, 0.4876], ["N", 0.5, 0.8333, 0.4876], ["N", 0.5, 0.3333, 0.4876], ["N", 0.6667, 0.6667, 0.4876], ["N", 0.8333, 1.0, 0.4876], ["N", 0.6667, 0.1667, 0.4876], ["N", 0.8333, 0.5, 0.4876], ["N", 0.0, 0.8333, 0.4876], ["N", 1.0, 0.3333, 0.4876], ["Ga", 0.1667, 0.6667, 0.4447], ["Ga", 0.3333, 1.0, 0.4447], ["Ga", 0.1667, 0.1667, 0.4447], ["Ga", 0.3333, 0.5, 0.4447], ["Ga", 0.5, 0.8333, 0.4447], ["Ga", 0.5, 0.3333, 0.4447], ["Ga", 0.6667, 0.6667, 0.4447], ["Ga", 0.8333, 1.0, 0.4447], ["Ga", 0.6667, 0.1667, 0.4447], ["Ga", 0.8333, 0.5, 0.4447], ["Ga", 0.0, 0.8333, 0.4447], ["Ga", 1.0, 0.3333, 0.4447], ["N", 0.0, 0.5, 0.4306], ["N", 0.1667, 0.8333, 0.4306], ["N", 0.0, 0.0, 0.4306], ["N", 0.1667, 0.3333, 0.4306], ["N", 0.3333, 0.6667, 0.4306], ["N", 0.3333, 0.1667, 0.4306], ["N", 0.5, 0.5, 0.4306], ["N", 0.6667, 0.8333, 0.4306], ["N", 0.5, 0.0, 0.4306], ["N", 0.6667, 0.3333, 0.4306], ["N", 0.8333, 0.6667, 0.4306], ["N", 0.8333, 0.1667, 0.4306], ["Ga", 0.0, 0.5, 0.3877], ["Ga", 0.1667, 0.8333, 0.3877], ["Ga", 0.0, 0.0, 0.3877], ["Ga", 0.1667, 0.3333, 0.3877], ["Ga", 0.3333, 0.6667, 0.3877], ["Ga", 0.3333, 0.1667, 0.3877], ["Ga", 0.5, 0.5, 0.3877], ["Ga", 0.6667, 0.8333, 0.3877], ["Ga", 0.5, 0.0, 0.3877], ["Ga", 0.6667, 0.3333, 0.3877], ["Ga", 0.8333, 0.6667, 0.3877], ["Ga", 0.8333, 0.1667, 0.3877], ["N", 0.1667, 0.6667, 0.3736], ["N", 0.3333, 1.0, 0.3736], ["N", 0.1667, 0.1667, 0.3736], ["N", 0.3333, 0.5, 0.3736], ["N", 0.5, 0.8333, 0.3736], ["N", 0.5, 0.3333, 0.3736], ["N", 0.6667, 0.6667, 0.3736], ["N", 0.8333, 1.0, 0.3736], ["N", 0.6667, 0.1667, 0.3736], ["N", 0.8333, 0.5, 0.3736], ["N", 0.0, 0.8333, 0.3736], ["N", 1.0, 0.3333, 0.3736], ["H", 0.3333, 1.0, 0.3513], ["H", 0.1667, 0.1667, 0.3513], ["H", 0.3333, 0.5, 0.3513], ["H", 0.5, 0.8333, 0.3513], ["H", 0.6667, 0.6667, 0.3513], ["H", 0.6667, 0.1667, 0.3513], ["H", 0.8333, 0.5, 0.3513], ["H", 0.0, 0.8333, 0.3513], ["H", 1.0, 0.3333, 0.3513], ["Ga", 0.9986, 0.5006, 0.0007], ["Ga", 0.1689, 0.839, 0.9986], ["Ga", 0.9796, 0.9878, 0.0001], ["Ga", 0.1671, 0.3336, 0.0014], ["Ga", 0.3419, 0.6672, 0.0014], ["Ga", 0.3327, 0.1646, 0.9994], ["Ga", 0.4979, 0.4968, 0.0014], ["Ga", 0.6793, 0.8386, 0.001], ["Ga", 0.4996, 0.999, 0.999], ["Ga", 0.6652, 0.3349, 0.0001], ["Ga", 0.8317, 0.6673, 0.9982], ["Ga", 0.8358, 0.1722, 0.0005], ["N", 0.1711, 0.6702, 0.0118], ["N", 0.3352, 0.0001, 0.0143], ["N", 0.1588, 0.1579, 0.0116], ["N", 0.3319, 0.496, 0.0157], ["N", 0.509, 0.8389, 0.0137], ["N", 0.4975, 0.33, 0.0148], ["N", 0.6657, 0.6648, 0.0139], ["N", 0.8328, 0.0104, 0.017], ["N", 0.6659, 0.1677, 0.0125], ["N", 0.8315, 0.502, 0.0144], ["N", 0.9988, 0.8313, 0.0131], ["N", 0.0018, 0.3369, 0.0147], ["Ga", 0.1673, 0.6675, 0.0562], ["Ga", 0.3338, 0.0001, 0.0567], ["Ga", 0.1656, 0.1649, 0.0561], ["Ga", 0.3333, 0.4993, 0.0578], ["Ga", 0.5021, 0.8351, 0.0568], ["Ga", 0.4998, 0.3326, 0.0571], ["Ga", 0.667, 0.6663, 0.0569], ["Ga", 0.8336, 0.0016, 0.0584], ["Ga", 0.6665, 0.1666, 0.0563], ["Ga", 0.8327, 0.5005, 0.0568], ["Ga", 0.9999, 0.8327, 0.0564], ["Ga", 0.0, 0.3336, 0.0572], ["N", 0.0, 0.5, 0.071], ["N", 0.1667, 0.8333, 0.071], ["N", 0.0, 0.0, 0.071], ["N", 0.1667, 0.3333, 0.071], ["N", 0.3333, 0.6667, 0.071], ["N", 0.3333, 0.1667, 0.071], ["N", 0.5, 0.5, 0.071], ["N", 0.6667, 0.8333, 0.071], ["N", 0.5, 0.0, 0.071], ["N", 0.6667, 0.3333, 0.071], ["N", 0.8333, 0.6667, 0.071], ["N", 0.8333, 0.1667, 0.071], ["Ga", 0.0, 0.5, 0.114], ["Ga", 0.1667, 0.8333, 0.114], ["Ga", 0.0, 0.0, 0.114], ["Ga", 0.1667, 0.3333, 0.114], ["Ga", 0.3333, 0.6667, 0.114], ["Ga", 0.3333, 0.1667, 0.114], ["Ga", 0.5, 0.5, 0.114], ["Ga", 0.6667, 0.8333, 0.114], ["Ga", 0.5, 0.0, 0.114], ["Ga", 0.6667, 0.3333, 0.114], ["Ga", 0.8333, 0.6667, 0.114], ["Ga", 0.8333, 0.1667, 0.114], ["N", 0.1667, 0.6667, 0.128], ["N", 0.3333, 1.0, 0.128], ["N", 0.1667, 0.1667, 0.128], ["N", 0.3333, 0.5, 0.128], ["N", 0.5, 0.8333, 0.128], ["N", 0.5, 0.3333, 0.128], ["N", 0.6667, 0.6667, 0.128], ["N", 0.8333, 1.0, 0.128], ["N", 0.6667, 0.1667, 0.128], ["N", 0.8333, 0.5, 0.128], ["N", 0.0, 0.8333, 0.128], ["N", 1.0, 0.3333, 0.128], ["Ga", 0.1667, 0.6667, 0.171], ["Ga", 0.3333, 1.0, 0.171], ["Ga", 0.1667, 0.1667, 0.171], ["Ga", 0.3333, 0.5, 0.171], ["Ga", 0.5, 0.8333, 0.171], ["Ga", 0.5, 0.3333, 0.171], ["Ga", 0.6667, 0.6667, 0.171], ["Ga", 0.8333, 1.0, 0.171], ["Ga", 0.6667, 0.1667, 0.171], ["Ga", 0.8333, 0.5, 0.171], ["Ga", 0.0, 0.8333, 0.171], ["Ga", 1.0, 0.3333, 0.171], ["N", 0.0, 0.5, 0.185], ["N", 0.1667, 0.8333, 0.185], ["N", 0.0, 0.0, 0.185], ["N", 0.1667, 0.3333, 0.185], ["N", 0.3333, 0.6667, 0.185], ["N", 0.3333, 0.1667, 0.185], ["N", 0.5, 0.5, 0.185], ["N", 0.6667, 0.8333, 0.185], ["N", 0.5, 0.0, 0.185], ["N", 0.6667, 0.3333, 0.185], ["N", 0.8333, 0.6667, 0.185], ["N", 0.8333, 0.1667, 0.185], ["Ga", 0.0, 0.5, 0.228], ["Ga", 0.1667, 0.8333, 0.228], ["Ga", 0.0, 0.0, 0.228], ["Ga", 0.1667, 0.3333, 0.228], ["Ga", 0.3333, 0.6667, 0.228], ["Ga", 0.3333, 0.1667, 0.228], ["Ga", 0.5, 0.5, 0.228], ["Ga", 0.6667, 0.8333, 0.228], ["Ga", 0.5, 0.0, 0.228], ["Ga", 0.6667, 0.3333, 0.228], ["Ga", 0.8333, 0.6667, 0.228], ["Ga", 0.8333, 0.1667, 0.228], ["N", 0.1667, 0.6667, 0.242], ["N", 0.3333, 1.0, 0.242], ["N", 0.1667, 0.1667, 0.242], ["N", 0.3333, 0.5, 0.242], ["N", 0.5, 0.8333, 0.242], ["N", 0.5, 0.3333, 0.242], ["N", 0.6667, 0.6667, 0.242], ["N", 0.8333, 1.0, 0.242], ["N", 0.6667, 0.1667, 0.242], ["N", 0.8333, 0.5, 0.242], ["N", 0.0, 0.8333, 0.242], ["N", 1.0, 0.3333, 0.242], ["H", 0.3333, 1.0, 0.2644], ["H", 0.1667, 0.1667, 0.2644], ["H", 0.3333, 0.5, 0.2644], ["H", 0.5, 0.8333, 0.2644], ["H", 0.6667, 0.6667, 0.2644], ["H", 0.6667, 0.1667, 0.2644], ["H", 0.8333, 0.5, 0.2644], ["H", 0.0, 0.8333, 0.2644], ["H", 1.0, 0.3333, 0.2644], ["O", 0.3468, 0.3145, 0.8532], ["O", 0.4955, 0.6882, 0.8619], ["Ta", 0.1141, 0.9705, 0.6858], ["O", 0.9262, 0.48, 0.9034], ["O", 0.4929, 0.9671, 0.7918], ["O", 0.0185, 0.0538, 0.9355], ["O", 0.1876, 0.8891, 0.9591], ["O", 0.9153, 0.9247, 0.711], ["O", 0.1563, 0.336, 0.7574], ["O", 0.0375, 0.3067, 0.9002], ["O", 0.9182, 0.2083, 0.7942], ["Ta", 0.2459, 0.1227, 0.8444], ["O", 0.5245, 0.9013, 0.8853], ["O", 0.8637, 0.1762, 0.9598], ["Ta", 0.344, 0.9947, 0.9349], ["O", 0.1618, 0.8813, 0.6574], ["O", 0.0173, 0.6332, 0.7087], ["O", 0.24, 0.635, 0.7498], ["O", 0.6935, 0.38, 0.6564], ["Ta", 0.0806, 0.2036, 0.7879], ["O", 0.8209, 0.8773, 0.9714], ["O", 0.1373, 0.9019, 0.7225], ["Ta", 0.851, 0.8773, 0.7548], ["O", 0.8549, 0.7741, 0.7892], ["O", 0.9791, 0.4733, 0.6564], ["O", 0.8684, 0.1703, 0.6562], ["Ta", 0.8352, 0.0074, 0.6836], ["O", 0.4429, 0.1635, 0.9099], ["O", 0.3426, 0.8093, 0.8368], ["Ta", 0.3507, 0.7427, 0.8761], ["O", 0.2079, 0.8316, 0.7734], ["Ta", 0.8998, 0.4063, 0.8011], ["Ta", 0.086, 0.8158, 0.8754], ["Ta", 0.688, 0.0704, 0.7927], ["O", 0.9391, 0.3768, 0.8455], ["O", 0.1664, 0.3397, 0.9605], ["O", 0.7174, 0.2393, 0.8081], ["Ta", 0.3105, 0.9118, 0.8077], ["O", 0.4933, 0.4705, 0.9614], ["Zr", 0.5002, 0.8406, 0.6847], ["O", 0.756, 0.7969, 0.8444], ["Ta", 0.0185, 0.2197, 0.937], ["O", 0.7005, 0.0025, 0.8325], ["O", 0.9568, 0.4794, 0.9615], ["Ta", 0.0109, 0.339, 0.6832], ["O", 0.1694, 0.0237, 0.8798], ["O", 0.2406, 0.5165, 0.8601], ["O", 0.6038, 0.389, 0.7557], ["Ta", 0.4479, 0.5885, 0.9325], ["O", 0.4196, 0.3967, 0.7077], ["O", 0.6672, 0.3499, 0.9589], ["O", 0.3659, 0.1706, 0.9592], ["O", 0.3965, 0.4098, 0.9123], ["Ta", 0.831, 0.4979, 0.9367], ["Ta", 0.7072, 0.3062, 0.7347], ["O", 0.163, 0.8948, 0.8352], ["O", 0.4373, 0.5243, 0.7608], ["Ta", 0.0494, 0.4567, 0.8763], ["O", 0.1334, 0.6643, 0.8729], ["O", 0.4144, 0.6642, 0.9657], ["O", 0.8541, 0.3532, 0.7036], ["O", 0.974, 0.7897, 0.9087], ["O", 0.4949, 0.9569, 0.6548], ["O", 0.6894, 0.1508, 0.7537], ["Ta", 0.3931, 0.5036, 0.8366], ["O", 0.4559, 0.4492, 0.6542], ["O", 0.2815, 0.871, 0.9008], ["O", 0.9192, 0.7079, 0.8542], ["Ta", 0.783, 0.663, 0.8234], ["O", 0.2601, 0.1445, 0.6866], ["O", 0.0989, 0.4983, 0.7975], ["O", 0.718, 0.6977, 0.7396], ["O", 0.2497, 0.3688, 0.8077], ["Ta", 0.3504, 0.502, 0.6816], ["O", 0.369, 0.1055, 0.8167], ["O", 0.3366, 0.8294, 0.7086], ["O", 0.3701, 0.6555, 0.6561], ["Ta", 0.1807, 0.7566, 0.7314], ["O", 0.8677, 0.4236, 0.7615], ["Ta", 0.5625, 0.5139, 0.7363], ["O", 0.4844, 0.6513, 0.704], ["O", 0.4751, 0.983, 0.9577], ["O", 0.6674, 0.4528, 0.9116], ["O", 0.6304, 0.7133, 0.9234], ["O", 0.6822, 0.9679, 0.7068], ["Zr", 0.4917, 0.287, 0.6793], ["O", 0.3249, 0.6305, 0.9109], ["O", 0.9859, 0.9954, 0.6576], ["O", 0.4378, 0.1677, 0.6454], ["Ta", 0.6716, 0.8841, 0.8642], ["O", 0.8379, 0.5274, 0.8133], ["O", 0.9684, 0.1811, 0.705], ["Zr", 0.8474, 0.8486, 0.9278], ["O", 0.6911, 0.8657, 0.6571], ["O", 0.8407, 0.6555, 0.9563], ["Ta", 0.2632, 0.5192, 0.776], ["O", 0.87, 0.667, 0.6563], ["O", 0.0297, 0.0408, 0.7661], ["Ta", 0.4967, 0.3323, 0.9303], ["O", 0.5521, 0.2001, 0.7098], ["O", 0.7441, 0.9445, 0.7699], ["O", 0.5827, 0.5419, 0.827], ["O", 0.0974, 0.1115, 0.824], ["O", 0.8019, 0.9496, 0.895], ["O", 0.1641, 0.3579, 0.6553], ["Ta", 0.8585, 0.5285, 0.6809], ["O", 0.1804, 0.4636, 0.7026], ["O", 0.7027, 0.483, 0.7061], ["O", 0.3915, 0.6247, 0.8073]]}, "structure_after_r2scan": {"lattice_angstrom": [[9.567, 5.524, 0.0], [-9.567, 5.524, 0.0], [0.0, 0.0, 45.574]], "sites_fractional": [["Ga", 0.9981, 0.4965, 0.6154], ["Ga", 0.1664, 0.8373, 0.6172], ["Ga", 0.9994, 0.9986, 0.6162], ["Ga", 0.1667, 0.333, 0.6151], ["Ga", 0.3383, 0.6671, 0.6157], ["Ga", 0.3426, 0.1649, 0.613], ["Ga", 0.4953, 0.4938, 0.6143], ["Ga", 0.6677, 0.8358, 0.6165], ["Ga", 0.4955, 0.0013, 0.6177], ["Ga", 0.6645, 0.3327, 0.6165], ["Ga", 0.8356, 0.6658, 0.6158], ["Ga", 0.8342, 0.1653, 0.6158], ["N", 0.1675, 0.6674, 0.6044], ["N", 0.33, 0.9918, 0.5999], ["N", 0.1701, 0.1654, 0.6032], ["N", 0.3315, 0.4989, 0.6007], ["N", 0.502, 0.8333, 0.6015], ["N", 0.5048, 0.337, 0.5992], ["N", 0.6663, 0.6657, 0.6036], ["N", 0.8353, 0.0002, 0.6016], ["N", 0.6671, 0.1661, 0.6032], ["N", 0.8345, 0.4997, 0.6013], ["N", 0.9994, 0.8335, 0.6018], ["N", 0.9996, 0.3317, 0.6012], ["Ga", 0.1671, 0.6675, 0.5598], ["Ga", 0.3332, 0.998, 0.5582], ["Ga", 0.1671, 0.1664, 0.5592], ["Ga", 0.3332, 0.5001, 0.5584], ["Ga", 0.5005, 0.8337, 0.5592], ["Ga", 0.5015, 0.3343, 0.5577], ["Ga", 0.6668, 0.6668, 0.5595], ["Ga", 0.8334, 1.0, 0.5589], ["Ga", 0.6662, 0.1664, 0.5596], ["Ga", 0.833, 0.4997, 0.5589], ["Ga", 0.0003, 0.8335, 0.559], ["Ga", 0.9996, 0.3331, 0.5586], ["N", 0.0, 0.5, 0.5446], ["N", 0.1667, 0.8333, 0.5446], ["N", 0.0, 0.0, 0.5446], ["N", 0.1667, 0.3333, 0.5446], ["N", 0.3333, 0.6667, 0.5446], ["N", 0.3333, 0.1667, 0.5446], ["N", 0.5, 0.5, 0.5446], ["N", 0.6667, 0.8333, 0.5446], ["N", 0.5, 0.0, 0.5446], ["N", 0.6667, 0.3333, 0.5446], ["N", 0.8333, 0.6667, 0.5446], ["N", 0.8333, 0.1667, 0.5446], ["Ga", 0.0, 0.5, 0.5017], ["Ga", 0.1667, 0.8333, 0.5017], ["Ga", 0.0, 0.0, 0.5017], ["Ga", 0.1667, 0.3333, 0.5017], ["Ga", 0.3333, 0.6667, 0.5017], ["Ga", 0.3333, 0.1667, 0.5017], ["Ga", 0.5, 0.5, 0.5017], ["Ga", 0.6667, 0.8333, 0.5017], ["Ga", 0.5, 0.0, 0.5017], ["Ga", 0.6667, 0.3333, 0.5017], ["Ga", 0.8333, 0.6667, 0.5017], ["Ga", 0.8333, 0.1667, 0.5017], ["N", 0.1667, 0.6667, 0.4876], ["N", 0.3333, 1.0, 0.4876], ["N", 0.1667, 0.1667, 0.4876], ["N", 0.3333, 0.5, 0.4876], ["N", 0.5, 0.8333, 0.4876], ["N", 0.5, 0.3333, 0.4876], ["N", 0.6667, 0.6667, 0.4876], ["N", 0.8333, 1.0, 0.4876], ["N", 0.6667, 0.1667, 0.4876], ["N", 0.8333, 0.5, 0.4876], ["N", 0.0, 0.8333, 0.4876], ["N", 1.0, 0.3333, 0.4876], ["Ga", 0.1667, 0.6667, 0.4447], ["Ga", 0.3333, 1.0, 0.4447], ["Ga", 0.1667, 0.1667, 0.4447], ["Ga", 0.3333, 0.5, 0.4447], ["Ga", 0.5, 0.8333, 0.4447], ["Ga", 0.5, 0.3333, 0.4447], ["Ga", 0.6667, 0.6667, 0.4447], ["Ga", 0.8333, 1.0, 0.4447], ["Ga", 0.6667, 0.1667, 0.4447], ["Ga", 0.8333, 0.5, 0.4447], ["Ga", 0.0, 0.8333, 0.4447], ["Ga", 1.0, 0.3333, 0.4447], ["N", 0.0, 0.5, 0.4306], ["N", 0.1667, 0.8333, 0.4306], ["N", 0.0, 0.0, 0.4306], ["N", 0.1667, 0.3333, 0.4306], ["N", 0.3333, 0.6667, 0.4306], ["N", 0.3333, 0.1667, 0.4306], ["N", 0.5, 0.5, 0.4306], ["N", 0.6667, 0.8333, 0.4306], ["N", 0.5, 0.0, 0.4306], ["N", 0.6667, 0.3333, 0.4306], ["N", 0.8333, 0.6667, 0.4306], ["N", 0.8333, 0.1667, 0.4306], ["Ga", 0.0, 0.5, 0.3877], ["Ga", 0.1667, 0.8333, 0.3877], ["Ga", 0.0, 0.0, 0.3877], ["Ga", 0.1667, 0.3333, 0.3877], ["Ga", 0.3333, 0.6667, 0.3877], ["Ga", 0.3333, 0.1667, 0.3877], ["Ga", 0.5, 0.5, 0.3877], ["Ga", 0.6667, 0.8333, 0.3877], ["Ga", 0.5, 0.0, 0.3877], ["Ga", 0.6667, 0.3333, 0.3877], ["Ga", 0.8333, 0.6667, 0.3877], ["Ga", 0.8333, 0.1667, 0.3877], ["N", 0.1667, 0.6667, 0.3736], ["N", 0.3333, 1.0, 0.3736], ["N", 0.1667, 0.1667, 0.3736], ["N", 0.3333, 0.5, 0.3736], ["N", 0.5, 0.8333, 0.3736], ["N", 0.5, 0.3333, 0.3736], ["N", 0.6667, 0.6667, 0.3736], ["N", 0.8333, 1.0, 0.3736], ["N", 0.6667, 0.1667, 0.3736], ["N", 0.8333, 0.5, 0.3736], ["N", 0.0, 0.8333, 0.3736], ["N", 1.0, 0.3333, 0.3736], ["H", 0.3333, 1.0, 0.3513], ["H", 0.1667, 0.1667, 0.3513], ["H", 0.3333, 0.5, 0.3513], ["H", 0.5, 0.8333, 0.3513], ["H", 0.6667, 0.6667, 0.3513], ["H", 0.6667, 0.1667, 0.3513], ["H", 0.8333, 0.5, 0.3513], ["H", 0.0, 0.8333, 0.3513], ["H", 1.0, 0.3333, 0.3513], ["Ga", 0.9979, 0.5038, 0.9998], ["Ga", 0.1677, 0.8399, 0.9985], ["Ga", 0.9787, 0.9886, 0.9999], ["Ga", 0.1666, 0.3338, 0.0008], ["Ga", 0.3406, 0.6673, 0.0013], ["Ga", 0.3336, 0.1658, 0.9992], ["Ga", 0.4973, 0.4969, 0.0014], ["Ga", 0.6759, 0.8384, 0.0009], ["Ga", 0.4988, 0.9993, 0.9989], ["Ga", 0.6665, 0.3378, 0.9988], ["Ga", 0.828, 0.6651, 0.9994], ["Ga", 0.8356, 0.1721, 1.0], ["N", 0.1708, 0.6716, 0.0119], ["N", 0.3348, 0.0009, 0.0142], ["N", 0.1592, 0.1588, 0.0116], ["N", 0.3309, 0.4959, 0.0155], ["N", 0.507, 0.8389, 0.0138], ["N", 0.4987, 0.3308, 0.0146], ["N", 0.6634, 0.6654, 0.0144], ["N", 0.8325, 0.0106, 0.017], ["N", 0.666, 0.1692, 0.0119], ["N", 0.8311, 0.5017, 0.0146], ["N", 0.9969, 0.8321, 0.013], ["N", 0.0016, 0.339, 0.0138], ["Ga", 0.1671, 0.6675, 0.0561], ["Ga", 0.3338, 0.0002, 0.0567], ["Ga", 0.1656, 0.1651, 0.056], ["Ga", 0.3331, 0.4991, 0.0576], ["Ga", 0.5018, 0.8351, 0.0568], ["Ga", 0.5002, 0.3327, 0.0569], ["Ga", 0.6664, 0.6663, 0.057], ["Ga", 0.8335, 0.0017, 0.0583], ["Ga", 0.6665, 0.167, 0.056], ["Ga", 0.8325, 0.5001, 0.0569], ["Ga", 0.9997, 0.833, 0.0564], ["Ga", 0.0001, 0.334, 0.0568], ["N", 0.0, 0.5, 0.071], ["N", 0.1667, 0.8333, 0.071], ["N", 0.0, 0.0, 0.071], ["N", 0.1667, 0.3333, 0.071], ["N", 0.3333, 0.6667, 0.071], ["N", 0.3333, 0.1667, 0.071], ["N", 0.5, 0.5, 0.071], ["N", 0.6667, 0.8333, 0.071], ["N", 0.5, 0.0, 0.071], ["N", 0.6667, 0.3333, 0.071], ["N", 0.8333, 0.6667, 0.071], ["N", 0.8333, 0.1667, 0.071], ["Ga", 0.0, 0.5, 0.114], ["Ga", 0.1667, 0.8333, 0.114], ["Ga", 0.0, 0.0, 0.114], ["Ga", 0.1667, 0.3333, 0.114], ["Ga", 0.3333, 0.6667, 0.114], ["Ga", 0.3333, 0.1667, 0.114], ["Ga", 0.5, 0.5, 0.114], ["Ga", 0.6667, 0.8333, 0.114], ["Ga", 0.5, 0.0, 0.114], ["Ga", 0.6667, 0.3333, 0.114], ["Ga", 0.8333, 0.6667, 0.114], ["Ga", 0.8333, 0.1667, 0.114], ["N", 0.1667, 0.6667, 0.128], ["N", 0.3333, 1.0, 0.128], ["N", 0.1667, 0.1667, 0.128], ["N", 0.3333, 0.5, 0.128], ["N", 0.5, 0.8333, 0.128], ["N", 0.5, 0.3333, 0.128], ["N", 0.6667, 0.6667, 0.128], ["N", 0.8333, 1.0, 0.128], ["N", 0.6667, 0.1667, 0.128], ["N", 0.8333, 0.5, 0.128], ["N", 0.0, 0.8333, 0.128], ["N", 1.0, 0.3333, 0.128], ["Ga", 0.1667, 0.6667, 0.171], ["Ga", 0.3333, 1.0, 0.171], ["Ga", 0.1667, 0.1667, 0.171], ["Ga", 0.3333, 0.5, 0.171], ["Ga", 0.5, 0.8333, 0.171], ["Ga", 0.5, 0.3333, 0.171], ["Ga", 0.6667, 0.6667, 0.171], ["Ga", 0.8333, 1.0, 0.171], ["Ga", 0.6667, 0.1667, 0.171], ["Ga", 0.8333, 0.5, 0.171], ["Ga", 0.0, 0.8333, 0.171], ["Ga", 1.0, 0.3333, 0.171], ["N", 0.0, 0.5, 0.185], ["N", 0.1667, 0.8333, 0.185], ["N", 0.0, 0.0, 0.185], ["N", 0.1667, 0.3333, 0.185], ["N", 0.3333, 0.6667, 0.185], ["N", 0.3333, 0.1667, 0.185], ["N", 0.5, 0.5, 0.185], ["N", 0.6667, 0.8333, 0.185], ["N", 0.5, 0.0, 0.185], ["N", 0.6667, 0.3333, 0.185], ["N", 0.8333, 0.6667, 0.185], ["N", 0.8333, 0.1667, 0.185], ["Ga", 0.0, 0.5, 0.228], ["Ga", 0.1667, 0.8333, 0.228], ["Ga", 0.0, 0.0, 0.228], ["Ga", 0.1667, 0.3333, 0.228], ["Ga", 0.3333, 0.6667, 0.228], ["Ga", 0.3333, 0.1667, 0.228], ["Ga", 0.5, 0.5, 0.228], ["Ga", 0.6667, 0.8333, 0.228], ["Ga", 0.5, 0.0, 0.228], ["Ga", 0.6667, 0.3333, 0.228], ["Ga", 0.8333, 0.6667, 0.228], ["Ga", 0.8333, 0.1667, 0.228], ["N", 0.1667, 0.6667, 0.242], ["N", 0.3333, 1.0, 0.242], ["N", 0.1667, 0.1667, 0.242], ["N", 0.3333, 0.5, 0.242], ["N", 0.5, 0.8333, 0.242], ["N", 0.5, 0.3333, 0.242], ["N", 0.6667, 0.6667, 0.242], ["N", 0.8333, 1.0, 0.242], ["N", 0.6667, 0.1667, 0.242], ["N", 0.8333, 0.5, 0.242], ["N", 0.0, 0.8333, 0.242], ["N", 1.0, 0.3333, 0.242], ["H", 0.3333, 1.0, 0.2644], ["H", 0.1667, 0.1667, 0.2644], ["H", 0.3333, 0.5, 0.2644], ["H", 0.5, 0.8333, 0.2644], ["H", 0.6667, 0.6667, 0.2644], ["H", 0.6667, 0.1667, 0.2644], ["H", 0.8333, 0.5, 0.2644], ["H", 0.0, 0.8333, 0.2644], ["H", 1.0, 0.3333, 0.2644], ["O", 0.3306, 0.2961, 0.8543], ["O", 0.4897, 0.6783, 0.8626], ["Ta", 0.1127, 0.9651, 0.6856], ["O", 0.9233, 0.4634, 0.9035], ["O", 0.4858, 0.9618, 0.7935], ["O", 0.0142, 0.0384, 0.9367], ["O", 0.1858, 0.8898, 0.9591], ["O", 0.914, 0.9192, 0.7113], ["O", 0.1464, 0.3261, 0.7586], ["O", 0.0355, 0.2894, 0.8995], ["O", 0.9097, 0.2013, 0.7954], ["Ta", 0.2296, 0.1042, 0.8469], ["O", 0.5187, 0.8916, 0.886], ["O", 0.8686, 0.1772, 0.9594], ["Ta", 0.3436, 0.9937, 0.9351], ["O", 0.1601, 0.8766, 0.6571], ["O", 0.013, 0.6313, 0.709], ["O", 0.2353, 0.6288, 0.7511], ["O", 0.6909, 0.3775, 0.6564], ["Ta", 0.0717, 0.195, 0.7894], ["O", 0.8072, 0.8816, 0.9701], ["O", 0.1437, 0.9021, 0.7224], ["Ta", 0.8419, 0.871, 0.756], ["O", 0.8468, 0.7601, 0.7881], ["O", 0.974, 0.4684, 0.6566], ["O", 0.8655, 0.1653, 0.6565], ["Ta", 0.8332, 0.001, 0.6842], ["O", 0.4431, 0.1621, 0.9097], ["O", 0.3354, 0.7949, 0.8373], ["Ta", 0.344, 0.7328, 0.8767], ["O", 0.2025, 0.8252, 0.7742], ["Ta", 0.895, 0.4032, 0.8027], ["Ta", 0.074, 0.7992, 0.8772], ["Ta", 0.6819, 0.0676, 0.7946], ["O", 0.9342, 0.3633, 0.8461], ["O", 0.1681, 0.3321, 0.9596], ["O", 0.7104, 0.2378, 0.809], ["Ta", 0.3028, 0.9011, 0.8088], ["O", 0.4884, 0.467, 0.9614], ["Zr", 0.4983, 0.8321, 0.6848], ["O", 0.7385, 0.7978, 0.838], ["Ta", 0.0192, 0.2079, 0.9367], ["O", 0.6926, 0.0063, 0.8348], ["O", 0.9645, 0.5077, 0.9607], ["Ta", 0.0038, 0.3332, 0.6837], ["O", 0.1428, 0.9996, 0.8826], ["O", 0.2364, 0.5076, 0.8601], ["O", 0.5992, 0.3894, 0.755], ["Ta", 0.442, 0.5814, 0.9328], ["O", 0.4101, 0.3864, 0.7072], ["O", 0.6746, 0.3637, 0.958], ["O", 0.3704, 0.1704, 0.9593], ["O", 0.4012, 0.4079, 0.9119], ["Ta", 0.8441, 0.5239, 0.9337], ["Ta", 0.7014, 0.3033, 0.7359], ["O", 0.1541, 0.8757, 0.838], ["O", 0.4267, 0.5142, 0.7601], ["Ta", 0.0455, 0.442, 0.8768], ["O", 0.1252, 0.6524, 0.8733], ["O", 0.4098, 0.6626, 0.9654], ["O", 0.849, 0.3511, 0.7043], ["O", 0.95, 0.7285, 0.9124], ["O", 0.491, 0.9495, 0.6555], ["O", 0.6806, 0.1473, 0.7551], ["Ta", 0.386, 0.4908, 0.8377], ["O", 0.4474, 0.4385, 0.6534], ["O", 0.2742, 0.8636, 0.9012], ["O", 0.9006, 0.7128, 0.8568], ["Ta", 0.7737, 0.6577, 0.824], ["O", 0.2574, 0.1395, 0.6849], ["O", 0.0934, 0.4904, 0.7985], ["O", 0.7053, 0.6992, 0.7388], ["O", 0.2415, 0.3568, 0.8089], ["Ta", 0.3427, 0.4911, 0.6812], ["O", 0.3516, 0.0911, 0.8183], ["O", 0.3305, 0.8143, 0.7084], ["O", 0.3678, 0.6485, 0.6561], ["Ta", 0.177, 0.7511, 0.7317], ["O", 0.8612, 0.4185, 0.763], ["Ta", 0.5542, 0.5128, 0.7351], ["O", 0.4821, 0.64, 0.7034], ["O", 0.4745, 0.9809, 0.9575], ["O", 0.6723, 0.4575, 0.9104], ["O", 0.6238, 0.707, 0.9234], ["O", 0.679, 0.957, 0.7075], ["Zr", 0.4888, 0.2819, 0.679], ["O", 0.313, 0.6168, 0.911], ["O", 0.9832, 0.9898, 0.6577], ["O", 0.4406, 0.1636, 0.645], ["Ta", 0.6651, 0.8763, 0.8644], ["O", 0.847, 0.5333, 0.8155], ["O", 0.9619, 0.1757, 0.7056], ["Zr", 0.8386, 0.8309, 0.9297], ["O", 0.6891, 0.8611, 0.6572], ["O", 0.8236, 0.6605, 0.9586], ["Ta", 0.2553, 0.5097, 0.7767], ["O", 0.8679, 0.6636, 0.6562], ["O", 0.0213, 0.0343, 0.7669], ["Ta", 0.5045, 0.3332, 0.9304], ["O", 0.551, 0.1982, 0.7097], ["O", 0.7375, 0.9395, 0.7723], ["O", 0.5769, 0.5278, 0.829], ["O", 0.0868, 0.0973, 0.8254], ["O", 0.8021, 0.9266, 0.8932], ["O", 0.1589, 0.3529, 0.6555], ["Ta", 0.8533, 0.525, 0.681], ["O", 0.1748, 0.4578, 0.7027], ["O", 0.6972, 0.4845, 0.7056], ["O", 0.388, 0.611, 0.8079]]}, "definitions": "The barrier for holes is the channel's valence edge less the insulator's, and that for electrons is the insulator's conduction edge less the channel's. By our own rule, the glass's valence edge passes over one filled level for every 20 anions, which in oxides usually puts it 0.2 to 0.7 eV under the highest, and with nitrogen can put it further. Its conduction edge passes over up to as many empty levels that are spread over fewer than ten atoms.", "run_times": ["r²SCAN and HSE06 on the channel's crystal (4 atoms): 11 s on 16 vCPUs (Intel Xeon).", "melt, quench and vibrations of the glass with PET-MAD, 6 runs (100 atoms): 765 to 1,054 s each on 4 vCPUs (Intel Xeon).", "r²SCAN relaxation of the glass in the DFT code, 6 runs (100 atoms): 142 to 385 s each on 16 vCPUs (AMD EPYC, Intel Xeon).", "levels of the glass in the DFT code, once with HSE06 and twice with dielectric-dependent PBE0, 6 runs (100 atoms): 244 to 753 s each on 16 vCPUs (AMD EPYC, Intel Xeon).", "melt and quench of the insulator on the channel with PET-MAD, 10 runs (277 atoms): 1,345 to 6,900 s each on 16 vCPUs (AMD EPYC).", "r²SCAN relaxation of the stack in the DFT code, 10 runs (367 atoms): 355 to 1,098 s each on 16 vCPUs (AMD EPYC, Intel Xeon)."]}